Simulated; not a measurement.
{"formula": "Nb2Rh5Si", "space_group": "Pbam", "property": "relaxed structure and formation energy", "method": {"name": "r²SCAN", "program": "dft", "known_error": "On alloys and other crystals with few anions or none in our tests, it missed measured formation enthalpies by 0.05 eV per atom and volumes by 1.5% on average. Its competing phases and elements may have used any of our builds. Put on one zero, their energies agreed within 0.13 meV per atom in nine of ten, but about one magnetic run in fifty ended in another state."}, "notes": ["A learned potential took the relaxation's first steps, and DFT finished it. No distortion of lower symmetry was looked for, except any that an order of spins or orbitals brings, so the crystal may be unstable against one.", "The hull is built from a list of measured and predicted phases of these elements, in the same method. Most of those were relaxed by a learned potential and then loosely by DFT, which in a few left the potential's cell as it was.", "In our tests the cohesive energies of 22 transition metals missed by 0.4 eV per atom on average, and a compound carries its elements' errors in proportion.", "The states at the Fermi level are averaged over about 0.1 eV.", "A label such as Rh1 counts that element's sites, in the structure's order.", "The formation energy is relative to bcc Nb, fcc Rh and diamond Si.", "Our list of phases has no other structure of this formula, so none was compared."], "values": {"formation_energy_eV_per_atom": -0.655, "energy_above_hull_meV_per_atom": 45, "cohesive_energy_eV_per_atom": 6.25, "band_gap_eV": 0.0, "states_at_fermi_level_per_eV_per_atom": 0.77, "unenhanced_sommerfeld_coefficient_mJ_per_K2_per_mol_of_atoms": 1.82, "density_g_per_cm3": 10.51, "volume_Å3_per_atom": 14.38, "magnetic_order": "none", "dimensions_of_bonding": 3, "is_polar": false, "nearest_neighbours_Å": {"Rh–Si": 2.47, "Nb–Rh": 2.64}, "neighbours": {"Nb": "10 Rh at 2.64 to 2.78 Å and 2 Si at 3.06 Å [cuboctahedron]", "Rh1": "4 Nb at 2.67 Å, 2 Si at 2.73 Å and 6 Rh (2 at 2.79 and 4 at 2.86 Å) [cuboctahedron]", "Rh2": "2 Si at 2.47 Å, 4 Nb (2 at 2.71, 1 at 2.73 and 1 at 2.78 Å) and 7 Rh at 2.82 to 2.94 Å", "Rh3": "1 Si at 2.58 Å, 4 Nb (2 at 2.64 and 2 at 2.71 Å) and 7 Rh at 2.73 to 2.93 Å [cuboctahedron]", "Si": "8 Rh (4 at 2.47, 2 at 2.58 and 2 at 2.73 Å) and 4 Nb at 3.06 Å [distorted cuboctahedron]"}, "shortest_distances_of_other_pairs_Å": {"Nb–Nb": 3.56, "Si–Si": 3.97}, "lowest_mixture_of_other_formulas": [{"formula": "NbRh3", "space_group": "P6_3/mmc", "share_of_atoms": 0.6, "formation_energy_eV_per_atom": -0.582, "structure_is_from": "the Materials Project"}, {"formula": "NbRhSi", "space_group": "Pnma", "share_of_atoms": 0.225, "formation_energy_eV_per_atom": -0.934, "structure_is_from": "the Materials Project"}, {"formula": "NbRh4Si2", "space_group": "Pmn2_1", "share_of_atoms": 0.175, "formation_energy_eV_per_atom": -0.809, "structure_is_by_analogy": true}], "energy_above_that_mixture_meV_per_atom": 45}, "structure": {"cell": {"a": 5.45, "b": 10.625, "c": 3.974}, "sites": [["Nb", "4g", 0.1762, 0.142, 0], ["Rh", "2b", 0, 0, 0.5], ["Rh", "4g", 0.1814, 0.3973, 0], ["Rh", "4h", 0.0695, 0.7399, 0.5], ["Si", "2d", 0, 0.5, 0.5]], "relaxed_in": "r²SCAN", "before_relaxation": {"source": "a calculated one from the Alexandria database", "space_group": "Pbam", "cell": {"a": 5.499, "b": 10.715, "c": 4.017}, "sites": [["Nb", "4g", 0.1754, 0.1423, 0], ["Rh", "2b", 0, 0, 0.5], ["Rh", "4g", 0.1808, 0.3975, 0], ["Rh", "4h", 0.0689, 0.7401, 0.5], ["Si", "2d", 0, 0.5, 0.5]]}}, "notes_on_the_results": {"notes": ["No lower state came from starting with parallel or opposed spins."]}, "run_times": {"relaxation_and_ground_state": ["The learned potential PET-MAD, first guess at the structure, which DFT may not use (16 atoms): 11 s on 4 vCPUs (Intel Xeon).", "r²SCAN single point, 3 runs (16 atoms): from 18 s (140 k-points, light settings) to 38 s (160 k-points, light settings) on 4 vCPUs (Intel Xeon), summing to 84 s.", "r²SCAN single point, 10 runs: from 11 s to 62 s (both of those: 16 atoms, 140 k-points, spin-polarised, light settings) on 16 vCPUs (Intel Xeon), summing to 4.6 min.", "r²SCAN relaxation (16 atoms, 180 k-points, 6 steps): 22 s on 16 vCPUs (Intel Xeon).", "r²SCAN single point with band energies (16 atoms, 192 k-points, bands at 195 k-points): 17 s on 16 vCPUs (Intel Xeon).", "Together these used 91 vCPU-minutes."]}}